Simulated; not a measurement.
{"formula": "GdAg2Zn3", "space_group": "P6/mmm", "property": "magnetic ground state among collinear orders", "method": {"name": "r²SCAN", "program": "dft", "known_error": "On compounds whose moments are Gd's in our tests, it told rightly whether a magnet has a net moment or is an antiferromagnet in 74 of 88, and gave a net moment to 14 of the 68 antiferromagnets. Its competing phases and elements may have used any of our builds. Put on one zero, their energies agreed within 0.13 meV per atom in nine of ten, but about one magnetic run in fifty ended in another state."}, "notes": ["The moments are spins alone, and a site's is that within a sphere whose radius is about 0.4 of its atom's shortest bond.", "r²SCAN can choose the wrong magnetic order in a metal."], "caution": "Some of these results are doubtful; see the notes after them.", "values": {"magnetic_order": "antiferromagnetic", "kind_of_order_is_decided_in_this_method": false, "net_moment_μB_per_formula_unit": 0.0, "site_moments_μB": {"Gd": [7.14, -7.14]}, "list_of_orders": [{"order": "the ground state's order (spins opposed in all of the Gd–Gd pairs at 4.45 Å and none at 5.32 Å)", "energy_meV_per_magnetic_atom": -10.8}, {"order": "spins opposed in all of the Gd–Gd pairs at 4.45 Å and 2/3 at 5.32 Å", "energy_meV_per_magnetic_atom": -7.8}, {"order": "spins opposed in none of the Gd–Gd pairs at 4.45 Å and 2/3 at 5.32 Å", "energy_meV_per_magnetic_atom": -6.4}, {"order": "parallel spins", "energy_meV_per_magnetic_atom": 0}]}, "structure": {"cell": {"a": 5.319, "c": 4.438}, "sites": [["Gd", "1a", 0, 0, 0], ["Ag", "2c", "1/3", "2/3", 0], ["Zn", "3g", 0.5, 0, 0.5]], "relaxed_in": "r²SCAN", "starting_structure": "a calculated one from the Alexandria database"}, "ground_state": {"method": "r²SCAN", "program": "dft", "energy_above_hull_meV_per_atom": 9}, "notes_on_the_results": {"notes": ["By their coarse meshes of k-points, the list's energies can be several meV off.", "The magnetic order is undecided, since the lowest states are too close to rank with confidence. One of them has a net moment of 7.4 μB per formula unit, and the values are for another. Spins are opposed in all of the Gd–Gd pairs at 4.44 Å and in none at 5.32 Å. The spins form alternating (001) layers, 4.4 Å apart.", "This is the lowest state found from four collinear starts. The list's distances and energies, per Gd, are from rougher runs with fewer k-points, on the structure relaxed from parallel spins. With the two compared states relaxed and with the full k-points, this state lies 2.9 meV per Gd below parallel spins."]}}